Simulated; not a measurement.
{"property": "core-level binding energies and their shifts (XPS)", "surface": "bare CoSi₂(111), ending in a Si–Co–Si trilayer", "species": "ZrCp(NMe2)3 ((cyclopentadienyl)tris(dimethylamido)zirconium), adsorbed whole. 3 of its N are each bonded to 1 Si of the surface; its Zr is bonded to 3 Co of the surface. Within the adsorbate 3 Zr–C bonds opened.", "structure_from": "r²SCAN+rVV10 in our DFT code relaxed it, after a search with a learned potential. It's the lowest structure found in which the adsorbate stays whole, and its reactions, which may lead lower, weren't searched for. In that functional it lies at -2.95 eV from the clean slab and the free adsorbate.", "series": ["Core levels after adsorption of compounds of Zr on bare CoSi₂(111), ending in a Si–Co–Si trilayer, changing the ligands", "Core levels after adsorption of ZrCp(NMe2)3 on bare silicides and aluminides, changing the compound"], "slab": "The slab was cut from the bulk crystal, with 3 Si–Co–Si trilayers. The lowest is held at the bulk's places. Here its cell has 54 Si, 27 Co, Zr, 11 C, 23 H and 3 N in all, on 1.10 nm², which makes 0.91 of the added species per nm².", "definition": "A binding energy is the energy that takes one electron out of that atom's core shell, with the other electrons relaxed and the nuclei held, as in the main line of an X-ray photoelectron spectrum (XPS). It counts from the Fermi level. For a shift from a gas, the clean face's work function is added. A shift is this line less the other, so that a positive one is a higher binding energy. Its initial-state part is the change in the depth of the shell's Kohn–Sham level without a hole, and its final-state part is the rest, which is negative where the hole is better screened. Satellites, multiplets and vibrations are left out.", "method": "Plane-wave PAW DFT in VASP 6.6.1, in r²SCAN, RPBE and PBEsol, all on that one structure, with a cutoff of 450 eV, real-space projectors, Gaussian smearing of 0.15 eV, a shifted 3×3 mesh, and the Coulomb kernel cut off across the vacuum. The PAW files are Si_GW, Co, Zr_sv, C, H and N_GW. Each energy is the difference of two self-consistent total energies, with and without the hole (ΔSCF). The hole is spherical and has no spin, and the rest of the core is frozen. The runs have no spin. The electron goes to the Fermi level. Our own classical correction, for a charge and its mirror image with the calculated dipole, takes out the repulsion of the hole's periodic images. Charges are Bader's, from critic2, and count the hole's own. They're only a rough guide to a shift, since a hole makes its atom's basin swell, and the border between two atoms of one element moves easily. So a species' gain of Bader electrons overstates what the hole draws from the slab, most of all where its atom is bonded to the surface. A bond here is a distance within about 0.4 Å of the sum of two covalent radii.", "scale": "The calculation gives only differences, so each functional is made to match one measured line of each element, which no shift depends on: Zr 3d5/2 at 178.8 eV from the Fermi level in zirconium (as given by the X-Ray Data Booklet); N 1s at 405.52 eV in NH3 gas (as given by Jana and Herbert, 2023); C 1s at 290.84 eV in CH4 gas (as given by Wang and Chong, 2025); Co 2p3/2 at 778.06 eV from the Fermi level in CoTe₂ (as given by Shelke et al., 2025); Si 2p3/2 at 107.1 eV in SiH4 gas (our estimate from the 107.3 eV that Ozaki et al., 2016 give for Si 2p, which we take for the doublet's centre).", "known_errors": "Our lab check was on faces of metals, clean and with atoms or small molecules. r²SCAN missed 19 measured shifts of the substrate's own top atoms by 0.07 eV on average, or 20% of their mean size (RPBE by 0.06 eV and PBEsol by 0.06 eV), and by 0.1 at most, and had the right sign in 15 of the 15 of 0.2 eV or more. It missed 34 binding energies by 0.20 eV on average, or 0.05% (RPBE by 0.26 eV and PBEsol by 0.27 eV), and by 0.7 at most. In a change of those from one species or surface to another it missed by 0.29 eV, or 23% of the changes' mean size. That met our own marks. It had no case like this one, with such a species on this sort of substrate, so these values' errors may be larger. A transition metal's own line in a compound is less sure: r²SCAN missed 6 measured shifts of Ti, Cr, Fe and Co between gases by 0.45 eV on average, or 18% (HSE06 by 0.30 eV). The scale of Zr and Co is set in a metallic crystal, and carries over to other materials less well. On such scales r²SCAN's binding energies of gases were off from measurements by -0.1 to +0.1 eV for Sn, -1.2 to -0.3 eV for Ti, -1.1 to -0.3 eV for Cr, +0.3 to +0.4 eV for Fe and +0.2 to +0.9 eV for Co (at most 0.3%), and no other element was tested. A distance between such a line and another element's has that error too, and shifts between like compounds should be surer. On the molecules by which we chose the PAW files, r²SCAN's shifts differed on average from those of all-electron PySCF, whose whole core relaxes, by 0.05 eV for Zr (2%; 4 molecules; 0.05 eV in the final-state part alone), 0.04 eV for N (1%; 8 molecules; 0.02 eV in the final-state part alone), 0.05 eV for C (1%; 10 molecules; 0.03 eV in the final-state part alone), 0.04 eV for Co (5%; 2 molecules; 0.17 eV in the final-state part alone) and 0.18 eV for Si (7%; 6 molecules; 0.11 eV in the final-state part alone). In tests on Al, Cu or Ru, a line moved by 0.02 eV on average and 0.07 at most with the holes twice as far apart, at the same coverage (6 holes, in PBEsol); by 0.01 eV on average and 0.02 at most with a finer k-mesh (6 holes, in PBEsol); by 0.04 eV on average and 0.14 at most with a cutoff of 600 eV and exact projectors (6 holes, in r²SCAN). At the top of a tall species the holes' distance moved one by 0.11 eV. No thicker slab of a metal was tested. No shift of a surface species from a free molecule was checked against measurements, and such a one also has the error of the face's vacuum level. The lines are for this coverage, and include the field of the species in the other cells. In three PBEsol tests outside metals, a quarter of the coverage moved a line by 0.14 to 0.37 eV, or 14 to 27% of the species' change to the vacuum level. A line also depends on its structure: bonds 0.02 Å shorter moved one molecule's Hf 4f by 0.22 eV.", "doubts_on_the_structure": ["It counts as whole, but has 4 Zr–C bonds stretched by over 18%, and so has gone part of the way to a reaction."], "substrate": {"about": "Its own lines are of a hole in a supercell of 81 atoms of the bulk crystal, at the slab's calculated lattice. The scales' crystals have lattices of their own, so even a pure metal's line can differ a little from the one that sets its scale.", "binding_energy_eV": {"Co 2p3/2": {"r²SCAN": 778.54, "RPBE": 778.61, "PBEsol": 778.59}, "Si 2p3/2": {"r²SCAN": 99.39, "RPBE": 99.5, "PBEsol": 99.58}}, "clean_face's_work_function_eV": {"r²SCAN": 5.29, "RPBE": 5.06, "PBEsol": 5.2}, "work_function_with_the_species_in_r²SCAN_eV": 4.23}, "lines": [{"line": "Zr 3d5/2", "atom": "Zr1", "which_is": "Zr in ZrCp(NMe2)3, bonded to 3 N and C, and to 3 Co of the surface", "atoms_like_it_with_itself": 1, "bond_lengths_ang": {"N": [2.25, 2.29, 2.32], "C": [2.47], "surface Co": [3.22, 3.22, 3.24]}, "height_over_the_clean_face's_outermost_heavy_atom_ang": 1.8, "binding_energy_eV": {"r²SCAN": 180.53, "RPBE": 180.41, "PBEsol": 180.36}, "shifts": [{"from": "free ZrCp(NMe2)3's Zr bonded to 3 N and 5 C", "eV": {"r²SCAN": 0.36, "RPBE": 0.21, "PBEsol": 0.37}, "initial-state_part_in_r²SCAN_eV": 2.98, "final-state_part_in_r²SCAN_eV": -2.62}], "in_r²SCAN": {"bader_charge_without_and_with_the_hole_e": [2.04, 1.67], "species'_gain_of_bader_electrons_with_the_hole": 1.14, "correction_for_the_hole's_images_already_included_eV": 0.0}}, {"line": "N 1s", "atom": "N2", "which_is": "N in ZrCp(NMe2)3, bonded to 2 C and Zr, and to Si of the surface", "atoms_like_it_with_itself": 3, "bond_lengths_ang": {"C": [1.48, 1.48], "Zr": [2.29], "surface Si": [1.86]}, "height_over_the_clean_face's_outermost_heavy_atom_ang": 1.9, "binding_energy_eV": {"r²SCAN": 398.84, "RPBE": 398.88, "PBEsol": 399.03}, "shifts": [{"from": "free ZrCp(NMe2)3's N bonded to 2 C and Zr (the mean of 3 such atoms, at 402.79 eV in r²SCAN, which lie from 402.59 to 402.92)", "eV": {"r²SCAN": 1.34, "RPBE": 1.2, "PBEsol": 1.24}, "initial-state_part_in_r²SCAN_eV": 3.37, "final-state_part_in_r²SCAN_eV": -2.03}], "in_r²SCAN": {"bader_charge_without_and_with_the_hole_e": [-1.52, -1.34], "species'_gain_of_bader_electrons_with_the_hole": 0.56, "correction_for_the_hole's_images_already_included_eV": -0.01}}, {"line": "C 1s", "atom": "C3", "which_is": "C in ZrCp(NMe2)3, bonded to 3 H and N", "atoms_like_it_with_itself": 6, "bond_lengths_ang": {"H": [1.09, 1.1, 1.1], "N": [1.48]}, "height_over_the_clean_face's_outermost_heavy_atom_ang": 2.6, "binding_energy_eV": {"r²SCAN": 285.37, "RPBE": 285.37, "PBEsol": 285.35}, "shifts": [{"from": "free ZrCp(NMe2)3's C bonded to 3 H and N", "eV": {"r²SCAN": -0.15, "RPBE": -0.31, "PBEsol": -0.25}, "initial-state_part_in_r²SCAN_eV": 1.92, "final-state_part_in_r²SCAN_eV": -2.07}], "in_r²SCAN": {"bader_charge_without_and_with_the_hole_e": [0.24, -0.84], "species'_gain_of_bader_electrons_with_the_hole": 0.55, "range_of_the_like_atoms'_initial-state_shifts_from_this_one_eV": [-0.26, 0.06], "correction_for_the_hole's_images_already_included_eV": -0.03}}, {"line": "C 1s", "atom": "C4", "which_is": "C in ZrCp(NMe2)3, bonded to H, 2 C and Zr", "atoms_like_it_with_itself": 1, "bond_lengths_ang": {"H": [1.09], "C": [1.45, 1.45], "Zr": [2.47]}, "height_over_the_clean_face's_outermost_heavy_atom_ang": 4.3, "doubt": "The hole draws much of an electron from the slab, although it lies over 4 Å above the surface. That state may be weak in a spectrum, whose main line would then lie higher.", "binding_energy_eV": {"r²SCAN": 283.91, "RPBE": 283.94, "PBEsol": 284.06}, "shifts": [{"from": "free ZrCp(NMe2)3's C bonded to H, 2 C and Zr", "eV": {"r²SCAN": -0.6, "RPBE": -0.71, "PBEsol": -0.61}, "initial-state_part_in_r²SCAN_eV": 0.89, "final-state_part_in_r²SCAN_eV": -1.49}], "in_r²SCAN": {"bader_charge_without_and_with_the_hole_e": [-0.37, -1.28], "species'_gain_of_bader_electrons_with_the_hole": 0.67, "correction_for_the_hole's_images_already_included_eV": -0.19}}, {"line": "C 1s", "atom": "C5", "which_is": "C in ZrCp(NMe2)3, bonded to H and 2 C", "atoms_like_it_with_itself": 4, "bond_lengths_ang": {"H": [1.08], "C": [1.38, 1.43]}, "height_over_the_clean_face's_outermost_heavy_atom_ang": 5.6, "doubt": "With a hole in every cell the work function is under 2 eV, so the species probably draws too many electrons. In one such test, putting the holes twice as far apart cut those by 30%, and the line by 0.11 eV. The hole draws much of an electron from the slab, although it lies over 4 Å above the surface. That state may be weak in a spectrum, whose main line would then lie higher.", "binding_energy_eV": {"r²SCAN": 283.86, "RPBE": 283.87, "PBEsol": 283.97}, "shifts": [{"from": "free ZrCp(NMe2)3's C bonded to H, 2 C and Zr", "eV": {"r²SCAN": -0.69, "RPBE": -0.81, "PBEsol": -0.73}, "initial-state_part_in_r²SCAN_eV": 0.59, "final-state_part_in_r²SCAN_eV": -1.28}], "in_r²SCAN": {"bader_charge_without_and_with_the_hole_e": [-0.13, -1.26], "species'_gain_of_bader_electrons_with_the_hole": 0.69, "range_of_the_like_atoms'_initial-state_shifts_from_this_one_eV": [-0.02, 0.16], "correction_for_the_hole's_images_already_included_eV": -0.26}}, {"line": "Co 2p3/2", "atom": "Co6", "which_is": "surface Co bonded to 7 Si, and to Zr of the species", "atoms_like_it_with_itself": 3, "bond_lengths_ang": {"Si": "2.26 to 2.33", "species Zr": [3.22]}, "height_over_the_clean_face's_outermost_heavy_atom_ang": -0.6, "binding_energy_eV": {"r²SCAN": 778.37, "RPBE": 778.44, "PBEsol": 778.43}, "shifts": [{"from": "the substrate's own line", "eV": {"r²SCAN": -0.17, "RPBE": -0.17, "PBEsol": -0.16}, "initial-state_part_in_r²SCAN_eV": -0.08, "final-state_part_in_r²SCAN_eV": -0.09}], "in_r²SCAN": {"bader_charge_without_and_with_the_hole_e": [-1.15, -0.86], "correction_for_the_hole's_images_already_included_eV": 0.0}}, {"line": "Si 2p3/2", "atom": "Si7", "which_is": "surface Si bonded to 3 Co and 2 Si, and to N of the species", "atoms_like_it_with_itself": 3, "bond_lengths_ang": {"Co": [2.26, 2.28, 2.29], "Si": [2.59, 2.6], "species N": [1.87]}, "height_over_the_clean_face's_outermost_heavy_atom_ang": 0.1, "binding_energy_eV": {"r²SCAN": 99.38, "RPBE": 99.48, "PBEsol": 99.55}, "shifts": [{"from": "the substrate's own line", "eV": {"r²SCAN": -0.01, "RPBE": -0.02, "PBEsol": -0.02}, "initial-state_part_in_r²SCAN_eV": -0.05, "final-state_part_in_r²SCAN_eV": 0.04}], "in_r²SCAN": {"bader_charge_without_and_with_the_hole_e": [0.92, 0.07], "correction_for_the_hole's_images_already_included_eV": 0.0}}], "agreement_of_the_functionals": {"shifts_whose_sign_they_agree_on": 6, "shifts_whose_sign_they_disagree_on": 0, "other_shifts_within_0.1_eV_of_zero_in_one_or_more": 1, "their_mean_span": "0.10 eV, or 22% of the shifts' mean size"}, "clean_face's_top_atoms'_binding_energies_in_r²SCAN_eV": ["Si bonded to 3 Co and 3 Si, 0.0 Å deep: 98.54", "Co bonded to 7 Si, 0.7 Å deep: 778.24", "Si bonded to 4 Co and 3 Si, 1.4 Å deep: 99.23", "Si bonded to 4 Co, 2.9 Å deep: 99.33"], "structure": {"about": "In Å, with z along the outward normal. The atoms with lines are numbered, and the rest of the species and the slab's nearest atoms follow.", "cell_ang": [[11.259, 0.0, 0.0], [-5.629, 9.75, 0.0], [0.0, 0.0, 25.0]], "atoms": ["Zr1 0.00 0.00 0.00", "N2 0.01 -2.29 0.10", "C3 -2.78 0.17 0.80", "C4 0.25 -0.06 2.46", "C5 -1.26 0.97 3.85", "Co6 -1.79 -1.06 -2.45", "Si7 1.97 1.12 -1.74", "C -0.24 1.21 2.95", "C -0.47 -1.06 3.21", "C -1.40 -0.43 4.01", "H 0.12 2.19 2.68", "H 1.32 -0.21 2.28", "H -0.28 -2.12 3.21", "H -2.11 -0.93 4.67", "H -1.85 1.73 4.34", "C 1.84 2.45 0.76", "N 2.02 1.13 0.12", "C 3.23 0.51 0.70", "H 1.96 2.35 1.83", "H 2.60 3.15 0.38", "H 0.86 2.87 0.52", "H 3.08 0.30 1.76", "H 4.07 1.20 0.60", "H 3.48 -0.41 0.17", "C -2.16 2.49 0.67", "N -1.94 1.15 0.09", "H -3.21 2.76 0.54", "H -1.90 2.48 1.73", "H -1.55 3.23 0.15", "H -2.69 0.31 1.87", "H -3.83 0.25 0.48", "H -2.47 -0.85 0.54", "C 1.26 -2.70 0.76", "C -1.11 -3.08 0.65", "H 1.55 -3.71 0.44", "H 1.14 -2.68 1.84", "H 2.08 -2.03 0.47", "H -1.99 -2.98 0.02", "H -0.83 -4.14 0.67", "H -1.36 -2.75 1.66", "Si 0.04 -2.25 -1.76", "Si -1.93 1.11 -1.77", "Si 0.03 0.00 -3.28", "Co 3.79 2.17 -2.58", "Co 0.02 2.10 -2.44", "Co 1.85 -1.05 -2.44", "Si -1.86 -3.22 -3.25", "Si -3.74 -2.17 -1.86", "Si -3.70 -0.03 -3.25", "Si -1.85 -1.08 -4.78", "Si 1.87 3.23 -3.25", "Si 3.76 -0.02 -3.24", "Si 9.41 7.58 -1.86", "Si 0.03 4.33 -1.86", "Si 3.78 4.32 -1.95", "Si 7.51 4.33 -1.95", "Si -5.60 1.09 -1.93", "Co -3.74 2.17 -2.59", "Co 1.90 5.41 -2.48", "Co 5.65 5.40 -2.59", "Si -1.82 3.24 -3.24", "Co 9.40 5.41 -2.48", "Co -5.61 -1.08 -2.48"]}, "run_times": ["the ground state of a slab in VASP, in PBEsol and then RPBE and then r²SCAN (119 atoms): 1,377 s on 16 vCPUs (AMD EPYC).", "a core hole of a slab in VASP, in PBEsol and then RPBE and then r²SCAN, 7 runs (119 atoms): 1,835 to 2,906 s each on 16 vCPUs (AMD EPYC, Intel Xeon)."]}